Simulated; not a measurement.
{"material": "Pd(001) on SiC(11−20) (4H structure)", "family": "metal films on ceramics with which they would react", "design": {"metal": "Pd(001)", "substrate": "4H-SiC(11-20)"}, "interface": "Pd(001) on SiC(11−20) (4H structure)", "metal_structure": "fcc", "model": "A clean film on a clean face, at 0 K. It is strained to a common cell with at least six of its atoms to a layer, and never to a smaller one or a multiple of that, even where the two lattices match, so it usually meets the face at many different sites. The work of adhesion is the work to part them, or twice the metal's surface energy if that is less. The contact angle follows from it by the Young–Dupré equation.", "method": "r²SCAN+rVV10 with PAW at 450 eV, in the DFT code. The learned potential PET-MAD searched for the face's reconstruction and the film's placing, and DFT relaxed the lowest that it found, with the ceramic's lower half held and the film's outer layers rigid. There is no dipole correction. Each material's crystal and surface energy, and an insulator's band edges, were calculated once beforehand, and aren't among this design's timed runs.", "check_against_measurements": {"summary": "This method failed its check. On 45 pairs that would react, changes in the work of adhesion were 1.3 J/m² from those of liquid drops, mostly read at second hand, where 0.45 was allowed and predicting none gives 0.94. Under half of the large changes had the right sign. The drops' works were divided by 0.78, for temperature. A real drop lies on the products of its reaction, while this film lies on the unreacted crystal. The angle was not scored, and the height and any barrier are unchecked.", "properties": {}}, "work_of_adhesion_J_per_m2": 3.59, "work_to_part_J_per_m2": 3.59, "work_to_part_before_sides_relax_J_per_m2": 4.21, "work_to_part_by_PET_MAD_J_per_m2": 3.04, "given_back_as_sides_relax_J_per_m2": {"film": 0.14, "ceramic": 0.48}, "contact_angle_degrees": 45, "metal_surface_energy_J_per_m2": 2.1, "ceramic_surface_energy_mean_of_both_faces_J_per_m2": 3.26, "first_layer_above_highest_ceramic_atom_angstrom": 1.93, "first_layer_to_nearest_ceramic_atom": {"Pd–Si": {"least_angstrom": 2.24, "mean_angstrom": 2.5, "film_atoms": 14, "film_atoms_near_the_least": 9, "near_means_within_angstrom": 0.35}, "Pd–C": {"least_angstrom": 2.06, "mean_angstrom": 2.46, "film_atoms": 14, "film_atoms_near_the_least": 8, "near_means_within_angstrom": 0.35}}, "in_the_top_angstrom_of_a_cell_of_the_bare_face": "4 C and 4 Si", "area_angstrom2": 107.2, "film_principal_strains": [0.0452, -0.0323], "angle_as_laid_between_film_shortest_in_plane_bond_and_face_shortest_repeat_degrees": 0.0, "k_mesh": [5, 2, 1], "electron_barrier_with_HSE06_edges_eV": 1.86, "ceramic_HSE06_gap_on_its_mesh_eV": 3.14, "barrier_range_over_the_middle_atoms_eV": 0.21, "barrier_definition": "The bulk's HSE06 conduction edge, lined up on the electrostatic potential at the slab's middle atoms, less the slab's r²SCAN+rVV10 Fermi level. The range is the span of those atoms' line-ups. That span is between single sites of a thin, relaxed slab, and isn't the mean's error. In 173 test designs the innermost atoms alone moved the mean by at most about 0.25 eV.", "bulk_HSE06_and_r2SCAN_edges_seconds_on_16_CPUs": 20, "crystals": ["SiC is indexed in P63mc, with a = 3.075 Å, c = 10.067 Å, as DFT relaxed it. It started from the Materials Project's entry mp-11714, which PET-MAD relaxed first."], "structure_relaxed_by_PET_MAD": {"cell_angstrom": [[5.326, 0.0, 0.0], [0.0, 20.133, 0.0], [0.0, 0.0, 26.564]], "elements": ["Si", "Si", "Si", "Si", "Si", "Si", "Si", "Si", "C", "C", "C", "C", "C", "C", "C", "C", "Si", "Si", "Si", "Si", "Si", "Si", "Si", "Si", "C", "C", "C", "C", "C", "C", "C", "C", "Si", "Si", "Si", "Si", "Si", "Si", "Si", "Si", "C", "C", "C", "C", "C", "C", "C", "C", "Si", "Si", "Si", "Si", "Si", "Si", "C", "C", "C", "C", "C", "C", "Si", "Si", "C", "C", "Si", "Si", "Si", "Si", "Si", "Si", "Si", "Si", "C", "C", "C", "C", "C", "C", "C", "C", "Si", "Si", "Si", "Si", "C", "C", "C", "C", "Si", "Si", "Si", "Si", "C", "C", "C", "C", "Pd", "Pd", "Pd", "Pd", "Pd", "Pd", "Pd", "Pd", "Pd", "Pd", "Pd", "Pd", "Pd", "Pd", "Pd", "Pd", "Pd", "Pd", "Pd", "Pd", "Pd", "Pd", "Pd", "Pd", "Pd", "Pd", "Pd", "Pd", "Pd", "Pd", "Pd", "Pd", "Pd", "Pd", "Pd", "Pd", "Pd", "Pd", "Pd", "Pd", "Pd", "Pd", "Pd", "Pd", "Pd", "Pd", "Pd", "Pd", "Pd", "Pd", "Pd", "Pd", "Pd", "Pd", "Pd", "Pd"], "positions_angstrom": [[2.496, 9.962, 5.727], [2.496, 20.029, 5.727], [2.832, 4.929, 5.728], [2.832, 14.996, 5.728], [4.251, 7.463, 5.771], [4.251, 17.53, 5.771], [1.077, 2.43, 5.772], [1.077, 12.497, 5.772], [2.67, 8.221, 5.5], [2.67, 18.287, 5.5], [2.658, 3.188, 5.5], [2.658, 13.254, 5.5], [4.407, 5.729, 5.589], [4.407, 15.796, 5.589], [0.92, 0.696, 5.589], [0.92, 10.763, 5.589], [5.321, 10.085, 7.027], [5.321, 0.018, 7.027], [0.006, 5.052, 7.027], [0.006, 15.118, 7.027], [1.783, 7.565, 6.996], [1.783, 17.632, 6.996], [3.544, 2.532, 6.996], [3.544, 12.598, 6.996], [0.022, 8.208, 7.049], [0.022, 18.274, 7.049], [5.305, 3.175, 7.049], [5.305, 13.241, 7.049], [1.762, 5.681, 7.034], [1.762, 15.748, 7.034], [3.565, 0.648, 7.034], [3.565, 10.714, 7.034], [2.663, 10.066, 8.603], [2.663, -0.0, 8.603], [2.663, 5.033, 8.603], [2.663, 15.1, 8.603], [4.438, 7.549, 8.603], [4.438, 17.616, 8.603], [0.888, 2.516, 8.603], [0.888, 12.583, 8.603], [2.663, 8.18, 8.603], [2.663, 18.246, 8.603], [2.663, 3.146, 8.603], [2.663, 13.213, 8.603], [4.438, 5.656, 8.603], [4.438, 15.723, 8.603], [0.888, 0.623, 8.603], [0.888, 10.69, 8.603], [-0.009, 10.079, 10.146], [-0.011, -0.002, 10.125], [0.004, 5.033, 10.138], [0.017, 15.1, 10.142], [1.775, 7.55, 10.142], [1.778, 17.605, 10.123], [-0.0, 8.183, 10.146], [0.009, 18.248, 10.128], [-0.006, 3.141, 10.143], [-0.004, 13.216, 10.15], [1.781, 5.654, 10.138], [1.793, 15.724, 10.145], [3.546, 2.511, 10.136], [3.546, 12.585, 10.144], [3.542, 0.622, 10.127], [3.537, 10.694, 10.141], [2.625, 10.082, 11.703], [2.632, -0.024, 11.661], [2.684, 5.01, 11.689], [2.722, 15.108, 11.704], [4.429, 7.548, 11.706], [4.454, 17.605, 11.676], [0.877, 2.488, 11.702], [0.885, 12.613, 11.732], [2.675, 8.198, 11.676], [2.696, 18.245, 11.638], [2.633, 3.13, 11.674], [2.643, 13.243, 11.665], [4.438, 5.661, 11.682], [4.478, 15.744, 11.681], [0.869, 0.604, 11.681], [0.87, 10.73, 11.69], [5.24, 10.079, 13.169], [5.223, 20.047, 13.121], [0.059, 4.971, 13.147], [0.111, 15.191, 13.217], [0.04, 8.241, 13.15], [0.051, 18.198, 13.185], [5.256, 3.13, 13.161], [5.272, 13.319, 13.19], [1.747, 7.532, 13.167], [1.787, 17.624, 13.121], [3.55, 2.431, 13.157], [3.554, 12.648, 13.196], [1.775, 5.677, 13.153], [1.882, 15.74, 13.232], [3.511, 0.575, 13.152], [3.53, 10.791, 13.151], [5.257, 34.025, 15.22], [5.417, 31.207, 15.23], [5.209, 28.325, 15.209], [5.181, 25.562, 15.345], [5.399, 22.707, 15.17], [5.426, 19.855, 15.353], [5.104, 37.065, 14.946], [7.919, 34.152, 14.911], [8.047, 31.207, 15.073], [7.902, 28.369, 15.2], [7.867, 25.514, 15.074], [8.005, 22.723, 15.252], [8.078, 19.864, 14.972], [7.841, 37.007, 15.133], [6.601, 35.571, 17.13], [6.675, 32.711, 17.148], [6.653, 29.847, 17.187], [6.593, 26.98, 17.202], [6.616, 24.113, 17.204], [6.676, 21.25, 17.202], [6.65, 18.315, 17.151], [3.95, 35.599, 17.106], [3.964, 32.718, 17.166], [3.977, 29.836, 17.178], [3.903, 26.983, 17.215], [3.935, 24.114, 17.203], [3.994, 21.23, 17.181], [3.954, 18.31, 17.122], [5.292, 34.162, 19.119], [5.292, 31.286, 19.119], [5.292, 28.41, 19.119], [5.292, 25.534, 19.119], [5.292, 22.658, 19.119], [5.292, 19.782, 19.119], [5.292, 37.039, 19.119], [7.955, 34.162, 19.119], [7.955, 31.286, 19.119], [7.955, 28.41, 19.119], [7.955, 25.534, 19.119], [7.955, 22.658, 19.119], [7.955, 19.782, 19.119], [7.955, 37.039, 19.119], [6.623, 35.601, 21.064], [6.623, 32.724, 21.064], [6.623, 29.848, 21.064], [6.623, 26.972, 21.064], [6.623, 24.096, 21.064], [6.623, 21.22, 21.064], [6.623, 18.344, 21.064], [3.961, 35.601, 21.064], [3.961, 32.724, 21.064], [3.961, 29.848, 21.064], [3.961, 26.972, 21.064], [3.961, 24.096, 21.064], [3.961, 21.22, 21.064], [3.961, 18.344, 21.064]]}, "structure_relaxed_by_DFT": {"cell_angstrom": [[5.326, 0.0, 0.0], [0.0, 20.133, 0.0], [0.0, 0.0, 26.564]], "elements": ["Si", "Si", "Si", "Si", "Si", "Si", "Si", "Si", "C", "C", "C", "C", "C", "C", "C", "C", "Si", "Si", "Si", "Si", "Si", "Si", "Si", "Si", "C", "C", "C", "C", "C", "C", "C", "C", "Si", "Si", "Si", "Si", "Si", "Si", "Si", "Si", "C", "C", "C", "C", "C", "C", "C", "C", "Si", "Si", "Si", "Si", "Si", "Si", "C", "C", "C", "C", "C", "C", "Si", "Si", "C", "C", "Si", "Si", "Si", "Si", "Si", "Si", "Si", "Si", "C", "C", "C", "C", "C", "C", "C", "C", "Si", "Si", "Si", "Si", "C", "C", "C", "C", "Si", "Si", "Si", "Si", "C", "C", "C", "C", "Pd", "Pd", "Pd", "Pd", "Pd", "Pd", "Pd", "Pd", "Pd", "Pd", "Pd", "Pd", "Pd", "Pd", "Pd", "Pd", "Pd", "Pd", "Pd", "Pd", "Pd", "Pd", "Pd", "Pd", "Pd", "Pd", "Pd", "Pd", "Pd", "Pd", "Pd", "Pd", "Pd", "Pd", "Pd", "Pd", "Pd", "Pd", "Pd", "Pd", "Pd", "Pd", "Pd", "Pd", "Pd", "Pd", "Pd", "Pd", "Pd", "Pd", "Pd", "Pd", "Pd", "Pd", "Pd", "Pd"], "positions_angstrom": [[2.496, 9.962, 5.727], [2.496, 20.029, 5.727], [2.832, 4.929, 5.728], [2.832, 14.996, 5.728], [4.251, 7.463, 5.771], [4.251, 17.53, 5.771], [1.077, 2.43, 5.772], [1.077, 12.497, 5.772], [2.67, 8.221, 5.5], [2.67, 18.287, 5.5], [2.658, 3.188, 5.5], [2.658, 13.254, 5.5], [4.407, 5.729, 5.589], [4.407, 15.796, 5.589], [0.92, 0.696, 5.589], [0.92, 10.763, 5.589], [5.321, 10.085, 7.027], [5.321, 0.018, 7.027], [0.006, 5.052, 7.027], [0.006, 15.118, 7.027], [1.783, 7.565, 6.996], [1.783, 17.632, 6.996], [3.544, 2.532, 6.996], [3.544, 12.598, 6.996], [0.022, 8.208, 7.049], [0.022, 18.274, 7.049], [5.305, 3.175, 7.049], [5.305, 13.241, 7.049], [1.762, 5.681, 7.034], [1.762, 15.748, 7.034], [3.565, 0.648, 7.034], [3.565, 10.714, 7.034], [2.663, 10.066, 8.603], [2.663, -0.0, 8.603], [2.663, 5.033, 8.603], [2.663, 15.1, 8.603], [4.438, 7.549, 8.603], [4.438, 17.616, 8.603], [0.888, 2.516, 8.603], [0.888, 12.583, 8.603], [2.663, 8.18, 8.603], [2.663, 18.246, 8.603], [2.663, 3.146, 8.603], [2.663, 13.213, 8.603], [4.438, 5.656, 8.603], [4.438, 15.723, 8.603], [0.888, 0.623, 8.603], [0.888, 10.69, 8.603], [-0.003, 10.075, 10.142], [-0.008, -0.004, 10.122], [-0.001, 5.031, 10.133], [0.012, 15.099, 10.135], [1.773, 7.552, 10.135], [1.777, 17.607, 10.117], [0.002, 8.183, 10.144], [0.009, 18.251, 10.133], [-0.008, 3.143, 10.139], [-0.005, 13.217, 10.148], [1.771, 5.657, 10.131], [1.786, 15.727, 10.137], [3.546, 2.512, 10.126], [3.547, 12.586, 10.137], [3.548, 0.626, 10.121], [3.547, 10.696, 10.135], [2.639, 10.074, 11.686], [2.636, -0.025, 11.646], [2.672, 5.007, 11.671], [2.714, 15.103, 11.686], [4.417, 7.544, 11.693], [4.441, 17.609, 11.676], [0.886, 2.488, 11.686], [0.896, 12.608, 11.717], [2.673, 8.198, 11.667], [2.691, 18.254, 11.63], [2.635, 3.134, 11.658], [2.646, 13.243, 11.656], [4.42, 5.661, 11.67], [4.464, 15.749, 11.667], [0.881, 0.609, 11.669], [0.89, 10.727, 11.68], [5.265, 10.074, 13.15], [5.245, 20.069, 13.114], [0.039, 4.971, 13.121], [0.104, 15.184, 13.176], [0.046, 8.243, 13.113], [0.046, 18.215, 13.181], [5.256, 3.14, 13.125], [5.271, 13.321, 13.154], [1.747, 7.524, 13.148], [1.774, 17.618, 13.097], [3.554, 2.443, 13.129], [3.553, 12.64, 13.177], [1.744, 5.683, 13.11], [1.856, 15.761, 13.175], [3.533, 0.598, 13.113], [3.563, 10.794, 13.117], [5.248, 34.056, 15.185], [5.382, 31.255, 15.205], [5.267, 28.35, 15.167], [5.231, 25.586, 15.321], [5.351, 22.681, 15.12], [5.374, 19.81, 15.34], [5.118, 37.046, 14.942], [7.907, 34.104, 14.924], [8.013, 31.154, 15.017], [7.963, 28.371, 15.153], [7.909, 25.524, 15.003], [7.953, 22.726, 15.205], [8.04, 19.913, 14.897], [7.862, 36.997, 15.102], [6.587, 35.576, 17.082], [6.651, 32.72, 17.104], [6.65, 29.856, 17.116], [6.625, 26.99, 17.152], [6.617, 24.107, 17.147], [6.654, 21.238, 17.141], [6.631, 18.297, 17.105], [3.93, 35.598, 17.063], [3.936, 32.719, 17.112], [3.972, 29.841, 17.126], [3.928, 26.982, 17.159], [3.936, 24.111, 17.13], [3.967, 21.237, 17.125], [3.929, 18.303, 17.075], [5.289, 34.164, 19.046], [5.289, 31.288, 19.046], [5.289, 28.412, 19.046], [5.289, 25.536, 19.046], [5.289, 22.66, 19.046], [5.289, 19.784, 19.046], [5.289, 37.041, 19.046], [7.952, 34.164, 19.046], [7.952, 31.288, 19.046], [7.952, 28.412, 19.046], [7.952, 25.536, 19.046], [7.952, 22.66, 19.046], [7.952, 19.784, 19.046], [7.952, 37.041, 19.046], [6.621, 35.603, 20.992], [6.621, 32.726, 20.992], [6.621, 29.85, 20.992], [6.621, 26.974, 20.992], [6.621, 24.098, 20.992], [6.621, 21.222, 20.992], [6.621, 18.346, 20.992], [3.958, 35.603, 20.992], [3.958, 32.726, 20.992], [3.958, 29.85, 20.992], [3.958, 26.974, 20.992], [3.958, 24.098, 20.992], [3.958, 21.222, 20.992], [3.958, 18.346, 20.992]]}, "notes_on_the_results": {"warnings": ["By PET-MAD's energies of known phases, these two would react, by 0.37 eV an atom. This is their contact before any new phase has grown."]}, "run_times": ["search of a film's placings with PET-MAD (152 atoms): 109 s on 16 vCPUs (AMD EPYC).", "r²SCAN+rVV10 relaxation of a slab, 5 runs (56 to 152 atoms): 95 to 746 s each on 16 vCPUs (AMD EPYC, Intel Xeon).", "r²SCAN+rVV10 levels of a slab (152 atoms): 156 s on 16 vCPUs (Intel Xeon)."]}